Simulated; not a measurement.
{"formula": "HgCdSeS", "space_group": "R3m", "property": "point defect", "of": {"defect": "La on Hg's site"}, "method": {"name": "r²SCAN+rVV10 supercell at one k-point, searched from several starting structures in PBEsol, corrected for its size, and set against HSE06's band edges", "program": "VASP 6.6.1, with our DFT code for the band edges and the permittivity, and pydefect 0.10.1 for the correction"}, "notes": ["The remaining notes are on the crystal's structure and ground state.", "The ground state's two gaps alone don't show whether spin–orbit coupling has inverted the bands."], "caution": "Some of these results are doubtful; see the notes after them.", "values": {"host_band_gap_eV": 0.69, "stable_charges": [1, 0], "transition_levels": [{"charges": "+1/0", "above_valence_band_eV": 0.69, "below_conduction_band_eV": 0.01, "kind": "shallow donor"}], "formation_energy_with_fermi_level_at_valence_band_top_eV": {"+1": 0.93, "0": 1.62}, "formation_energy_with_fermi_level_in_mid_gap_eV": 1.28, "growth_for_these_energies": {"favours_the_defect": "most", "chemical_potentials_from_elements_at_0_K_eV": {"La": -5.41, "Hg": 0.0}, "in_equilibrium_with": ["the phases into which the crystal would decompose, in its place", "elemental Hg", "solid CdS from the Materials Project", "solid HgSe from the Materials Project", "solid CdSe from the Materials Project", "solid La₂S₃ from the Materials Project"]}}, "structure": {"cell": {"a": 4.239, "c": 20.782}, "sites": [["Hg", "3a", 0, 0, 0], ["Cd", "3a", 0, 0, 0.4917], ["Se", "3a", 0, 0, 0.6192], ["S", "3a", 0, 0, 0.1227]], "relaxed_in": "r²SCAN+rVV10", "starting_structure": "a calculated one from the Alexandria database"}, "ground_state": {"method": "r²SCAN+rVV10", "program": "our DFT code", "energy_above_hull_meV_per_atom": 37, "magnetic_order": "none"}, "notes_on_the_results": {"notes": ["Charges from +1 to −1 were calculated, in a supercell of 48 atoms whose images lie 11.2 Å apart. There, at one mean-value k-point, away from Γ, VASP relaxed ten defect structures with PBEsol, and then, with r²SCAN+rVV10, the best at each charge that the defect held. A relaxation stops, often at its first step in the second functional, once it is predicted to gain under 4 meV more in the first or 8 meV in the second, and that gain is counted. One that runs out of steps may have up to 50 meV left. The size correction (after Kumagai and Oba) uses a static permittivity of 13.1 to 15.6 by axis, from our DFT code's perturbation theory with r²SCAN. That functional gives this crystal a direct gap of only 0.21 eV, so the permittivity is a rough one, from a coarse k-mesh that avoids the points of high symmetry.", "Aligned by the mean electrostatic potential, HSE06's valence-band top lies 0.26 eV below r²SCAN+rVV10's, and its conduction-band bottom 0.28 eV above r²SCAN+rVV10's, whose gap is 0.16 eV with the supercell's settings. These values leave out spin–orbit coupling, which narrows the ground state's gap by 0.08 eV. Unless it is said below, a deep level stays put while those edges move, so its depth changes by that edge's shift.", "The level (+1/0) is shallow: no deeper state of its electron was found by a search that began in PBEsol, and a hydrogen-like model with a calculated band mass of 0.069 free-electron masses binds it by under 0.01 eV.", "At a charge of +1, it has 1 S at 2.76 Å and 3 Se at 2.85 Å, where Hg had 1 S at 2.55 Å and 3 Se at 2.64 Å.", "These energies put the crystal 37 meV per atom above its competing phases of other formulas, so it is taken as level with them, which narrows the chemical potentials' range or fixes them.", "Where La has a partly filled d or f shell, its levels are less sure, since r²SCAN misplaces such a shell. At a charge of −1 the extra electrons spread widely from each of the search's usual starting structures that settled in PBEsol, whose conduction band lies too low. So four distorted starting structures were relaxed again at a k-point where that band lies 0.64 eV higher. None gave a settled structure with those electrons localised in the gap. A DX centre isn't ruled out.", "With so narrow a gap in r²SCAN the bands are far from parabolic, so the band mass is rough, and so is a shallow level's depth. Only the nearest neighbours are listed, so longer bonds may be left out.", "The remaining notes are on the crystal's structure and ground state.", "In r²SCAN+rVV10, a gap as narrow as this crystal's is often half the real one, or less."], "on_the_method": {"known_error": "Twenty donors' levels were 0.15 eV from measured ones on average, but the seven deeper than 0.1 eV were 0.4 off and the worst 1.4; formation energies were 0.5 eV off for Schottky and Frenkel pairs, nearly all in halides, and a like calculation of neutral oxygen vacancies was 0.8 eV off."}}, "run_times": {"this_property": ["Our DFT code, r²SCAN single point, 2 runs (4 atoms): 6 s (108 k-points) and 12 s (392 k-points) on 4 vCPUs (AMD EPYC).", "Our DFT code, r²SCAN single point with band energies, 4 runs (4 atoms, 242 k-points): from 7 s (bands at 12 k-points) to 20 s (bands at 150 k-points) on 4 vCPUs (AMD EPYC), summing to 45 s.", "Our DFT code, HSE06 single point with band energies, 2 runs (4 atoms, 196 k-points): 29 s (bands at 1 k-point) and 58 s (bands at 3 k-points) on 16 vCPUs (AMD EPYC).", "Our DFT code, r²SCAN single point with band energies (4 atoms, 196 k-points, bands at 4 k-points): 8 s on 4 vCPUs (Intel Xeon Platinum 8488C).", "Our DFT code, r²SCAN DFPT permittivity and Born charges with their ground state (4 atoms, 108 k-points): 4.6 min on 4 vCPUs (Intel Xeon Platinum 8259CL).", "Our DFT code, r²SCAN DFPT Γ-point phonons with their ground state (4 atoms, 108 k-points): 3.9 min on 4 vCPUs (Intel Xeon 6975P-C).", "pydefect, finite-size charge corrections, 9 runs: 2 to 3 s each on 4 vCPUs (AMD EPYC), summing to 25 s.", "Its runs, timed or not, include those on the perfect crystal, and any on an element, but not those behind its hull of competing phases."]}}